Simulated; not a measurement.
{"subject": "ZnO with Ti on 1.39% of the Zn sites (5.9×10²⁰ cm⁻³)", "series": ["Dopants on 1.39% of the Zn sites of ZnO (5.9×10²⁰ cm⁻³)", "Ti on Zn in ZnO"], "host": {"name": "ZnO", "space_group": "P6_3mc", "conventional_vectors_ang": {"a": [3.235, 0.0, 0.0], "b": [-1.618, 2.802, 0.0], "c": [0.0, 0.0, 5.212]}, "about": "Its lattice was relaxed beforehand in our DFT code, with r²SCAN.", "conduction_edge_at": "Γ", "valence_edge_at": "Γ"}, "cell": {"about": "One neutral dopant in a periodic cell with the undoped lattice, so the dopants form an ordered array, all of them substitutional, with no pairs, clusters or compensating defects. It doesn't show whether so much can be dissolved, or how much of it would be active in a real sample. In particular, one neutral dopant can't form a negative DX centre by taking another's electron.", "formula": "Zn71O72Ti", "nearest_dopants_apart_ang": 11.2, "vectors_ang": [[-9.706, -5.604, 0.0], [-9.706, 5.604, 0.0], [0.0, 0.0, -15.635]]}, "structure": {"method": "r²SCAN in VASP 6.6.1 (our patched build), on a k-mesh of 3×3×3, through Γ, with our own optimiser. PBEsol first relaxed 6 starts with no symmetry in a cell of 72 atoms: the dopant on its site, with its neighbours moved out or in, with a bond broken in either of two ways, and shaken. r²SCAN then relaxed the lowest few there, each with the symmetry that it nearly had, and the best once more with no symmetry and a bond stretched. That search was repeated in a cell of 32 atoms, where free electrons cost more, and its best form, if new, was tried too. The lowest, and up to five others that might be lower at this concentration, were then relaxed in this cell. A form with less symmetry is taken only if it's lower by about 0.03 eV. In r²SCAN, a dopant whose valence differs from the replaced atom's began with a moment, and unless one is given lost it, or was lower without it. A hybrid's own relaxation, which wasn't run, might trap a carrier that this leaves free.", "known_error": "The search can miss a lower form for a dopant with two or more spare electrons. ", "site": "Zn site, beside 4 O", "point_group": "3m", "keeps_the_site's_symmetry": true, "dopant's_move_ang": 0.02, "bonds_ang": ["O 1.840", "O 1.844", "O 1.844", "O 1.844"], "the_replaced_atom's_bonds_ang": ["O 1.971", "O 1.971", "O 1.971", "O 1.978"], "atoms_near_the_dopant_ang": ["Ti 0.000 0.000 0.000", "O 0.000 0.000 1.840", "O -1.518 -0.876 -0.571", "O 0.000 1.753 -0.571", "O 1.518 -0.876 -0.571", "O 0.000 0.000 -3.158", "Zn -1.642 -0.948 -2.676", "Zn 0.000 1.896 -2.676", "Zn 1.642 -0.948 -2.676", "Zn -1.674 -0.966 2.672", "Zn 0.000 1.932 2.672", "Zn 1.673 -0.966 2.672", "Zn -3.304 0.023 0.030", "Zn 1.632 -2.873 0.030", "Zn -1.632 -2.873 0.030", "Zn 1.672 2.850 0.030", "Zn -1.672 2.850 0.030", "Zn 3.304 0.023 0.030", "O 0.000 -3.719 -0.622", "O 3.221 1.860 -0.622", "O -3.221 1.860 -0.622", "O -3.222 0.002 1.983", "O 1.609 -2.791 1.983", "O -1.609 -2.791 1.983", "O 1.613 2.789 1.983", "O -1.613 2.789 1.983", "O 3.222 0.002 1.983"]}, "lattice_strain": {"method": "r²SCAN in VASP 6.6.1 (our patched build): the doped cell's stress, less the undoped cell's and corrected for the plane waves' cutoff and the forces left on its atoms, over the host's stiffness. This is the strain that would free the cell, to first order, averaged over the dopant's orientations. It includes the free carriers' own effect. The bands below are at the undoped lattice, and the gap's further change is the undoped host's under this strain, in r²SCAN.", "known_error": "Against measured lattices, for 17 dopants in Si, Ge, diamond, GaAs, GaSb and two oxides, the median error in the strain over the dopants' density was 0.25 Å³, or 9%, with every sign right, which passed our check. In those oxides, Nb's in SrTiO₃ was 1% too large, and Sn's in In₂O₃ 37% too small. It has no layered host.", "mean_linear_strain_percent": 0.187, "by_axis_percent": {"across c": 0.168, "along c": 0.225}, "linear_strain_over_the_dopants'_density_ang3": 3.17, "gap's_further_change_eV": -0.009}, "bands": {"method": "Each method is a self-consistent run in VASP 6.6.1 (our patched build) on the structure above, with a Gaussian smearing of 0.08 eV and no spin–orbit coupling. Our own script unfolds its orbitals by projecting them on the host's Bloch states. A doped cell's band edge is where most of the weight of the host's edge state has gone, so the dopant's own states may lie in the gap beyond it. Where the dopant splits degenerate states, an edge or valley is the mean of those that fold onto one k-point of the cell. Changes are from the same cell with no dopant, and an edge's own shift is against the mean potential at the cores of the host's atoms beyond the dopant's neighbours. A share on an atom is that of the weight within all the atoms' spheres. Carriers count as free where over half of their orbital (or 35%, if that gives a whole number of them) lies on the host's few states nearest the edge, or nearly all on its nearest dozen, and the edge itself holds some. Two filled orbitals that share one such state evenly count as one. The plane waves reach 430 eV, with the PAW files O_GW, Ti_sv and Zn_GW. The undoped host's Fermi surface for that many carriers comes from fine k-meshes of its primitive cell, in the same method, at 0 K, and gives the rigid bands' values. The unfolded band's shift and slope at one pair of k-points then give the values with the dopant, and those with the same carriers in a uniform background in its place. Those points lie away from the array's Bragg planes, on HSE06's surface for the nearest of 0.5, 1, 2 or 3 carriers in the cell. An ordered array also slows an orbital just by mixing in the host's states that it folds nearby, as a random alloy wouldn't. So the slope is divided by that which the same mixture of up to 14 of the nearest would have in the rigid bands. The Fermi level and the edges keep the array's repulsion between those states, except among nearly level ones, whose mean is taken. The optical mass is ne²/ε₀ωp², with ωp unscreened, so a measured plasma edge lies lower by about √ε∞. It has no enhancement by phonons. None of these functionals has the carriers' dynamical screening, which narrows a real doped crystal's gap, and only the hybrid has part of their exchange. The absorption edge is the lowest vertical transition that the carriers don't block, whether or not it's allowed, with no excitons or band tails. The band that holds no carriers is taken to shift as its edge does. The array folds host states near the conduction edge onto each other, and the dopant's self-consistent potential mixes them. The scattering potential is the root-mean-square matrix element between those that first become nearly level, about 0.54 eV from the edge and 0.40 Å⁻¹ apart, times the cell's volume. Where a second band is nearly level at the same wavevector, the mean includes the element with it too, which may be zero by symmetry. In the Born approximation the rate of scattering between them goes as its square. It isn't a mobility, and says nothing of scattering between other states. It's left out where the dopant mixes them strongly with further levels. Levels are from the doped cell's valence edge, and their ranges are over the k-points that were run. The dopant's own are the states with over a quarter of their weight on it, within the energies that were looked at.", "known_error": "The masses missed our check against measured plasma energies: for 10 pairs of host and dopant, HSE06's median error was 32%, and the meta-GGAs' 19 to 34%. In HSE06, Mo in In₂O₃ got no mass, and counts as a miss. P in Ge was within 1%, Sn in In₂O₃ about 10% too light, C in GaAs 45% too heavy, and Nb in SrTiO₃ 65% too light. Two labs' masses for Al in ZnO themselves differ by a factor of 1.8. The rise of the absorption edge, or of the Fermi level over the valence edge, missed our check: for 10 donors in oxides and GaN, HSE06's was always above the measured one, by a median of 0.24 eV, or 82%, and the meta-GGAs' by 0.23 to 0.29 eV. It had the right order in 39 of the 41 pairs of one lab's samples that differ by over 0.05 eV. The gap's narrowing by carriers missed our check: for Si in β-Ga₂O₃ and Zn in GaAs, HSE06 gave only about 12% of that inferred from measurements, and the meta-GGAs about 5%. In our tests on F in ZnO and Al in Si, a cutoff of 620 eV with finer grids moved the meta-GGAs' change of gap, Fermi level and mass by at most 1%. For Al in 54 atoms of Si, a finer k-mesh moved HSE06's by 3%, 1% and under 1%. The array's shape matters. For 147 dopants in two shapes of cell, scaled to one concentration, r²SCAN's change of gap differed by a median of 0.012 eV (28% of it), and for one in ten by over 0.04 eV, or more than its own size. Between two shapes of cell, for 120 donors and acceptors in r²SCAN, the dopant's effect on the Fermi level differed by a median of 0.006 eV (2% of its depth), and for one in ten by over 0.04 eV (9%). Its effect on the mass differed by under 4% of the mass for nine in ten.", "r²SCAN, a meta-GGA": {"k_mesh": "3×3×3, through Γ", "spin": "It was run without spin.", "outcome": "Each dopant gives 2 free electrons to the host's conduction band, or 1.2×10²¹ cm⁻³.", "undoped_gap_eV": 1.232, "gap_change_eV": -0.009, "conduction_edge": {"shift_eV": -0.021, "weight_kept_percent": 99, "on_the_dopant_percent": 0.4}, "valence_edge": {"shift_eV": -0.012, "weight_kept_percent": 92, "on_the_dopant_percent": 0.1, "split_between": [{"shift_eV": -0.307, "weight_percent": 17}, {"shift_eV": 0.057, "weight_percent": 74}]}, "free_electrons": {"with_the_dopant": {"fermi_level_above_the_conduction_edge_eV": 1.188, "fermi_level_above_the_valence_edge_eV": 2.412, "absorption_edge's_rise_eV": 1.314, "optical_mass_in_electron_masses": 0.48, "unscreened_plasma_energy_eV": 1.84}, "undoped_in_a_uniform_background": {"gap_change_eV": -0.025, "fermi_level_above_the_conduction_edge_eV": 1.222, "absorption_edge's_rise_eV": 1.332, "optical_mass_in_electron_masses": 0.469, "unscreened_plasma_energy_eV": 1.86}, "undoped_with_rigid_bands": {"fermi_level_above_the_conduction_edge_eV": 1.216, "absorption_edge's_rise_eV": 1.35, "optical_mass_in_electron_masses": 0.47, "optical_mass_by_axis": {"across c": 0.477, "along c": 0.457}, "unscreened_plasma_energy_eV": 1.86, "states_at_the_fermi_level_per_eV_cm3": 2e+21}, "rigid_bands'_change_with_spin_orbit_coupling": {"fermi_level's_depth_eV": 0.001, "optical_mass_percent": 0}}, "band_at_the_fermi_surface": {"slope_over_the_undoped_band's": 0.98, "with_only_the_seven_nearest_put_down_to_the_array": 0.98, "with_the_array's_own_slowing": 0.97, "weight_kept_percent": 96, "on_the_dopant_percent": 1.6, "mostly_in_its_shell": "d", "on_the_replaced_atom_when_undoped_percent": 0.6}, "scattering_potential_for_electrons_eV_ang3": 45.0, "dopant's_own_levels": [{"shell": "d", "lies": "in the conduction band", "mean_eV": 2.82, "range_eV": [2.81, 2.86], "filled_percent": 0, "on_the_dopant_percent": 80}, {"shell": "d", "lies": "in the conduction band", "mean_eV": 3.84, "range_eV": [3.61, 4.09], "filled_percent": 0, "on_the_dopant_percent": 46}], "energies_looked_at_eV": [-1.1, 4.7], "notes": ["The dopant's effect on the Fermi level's depth is uncertain, as another method's note shows."]}, "TASK, a meta-GGA made for band gaps": {"k_mesh": "3×3×3, through Γ", "spin": "It was run without spin.", "outcome": "Each dopant gives 2 free electrons to the host's conduction band, or 1.2×10²¹ cm⁻³.", "undoped_gap_eV": 2.066, "gap_change_eV": -0.036, "conduction_edge": {"shift_eV": -0.049, "weight_kept_percent": 99, "on_the_dopant_percent": 0.4}, "valence_edge": {"shift_eV": -0.013, "weight_kept_percent": 92, "on_the_dopant_percent": 0.0, "split_between": [{"shift_eV": -0.31, "weight_percent": 16}, {"shift_eV": 0.05, "weight_percent": 76}]}, "free_electrons": {"with_the_dopant": {"fermi_level_above_the_conduction_edge_eV": 1.117, "fermi_level_above_the_valence_edge_eV": 3.148, "absorption_edge's_rise_eV": 1.219, "optical_mass_in_electron_masses": 0.474, "unscreened_plasma_energy_eV": 1.85}, "undoped_in_a_uniform_background": {"gap_change_eV": -0.061, "fermi_level_above_the_conduction_edge_eV": 1.149, "absorption_edge's_rise_eV": 1.226, "optical_mass_in_electron_masses": 0.458, "unscreened_plasma_energy_eV": 1.88}, "undoped_with_rigid_bands": {"fermi_level_above_the_conduction_edge_eV": 1.139, "absorption_edge's_rise_eV": 1.277, "optical_mass_in_electron_masses": 0.46, "optical_mass_by_axis": {"across c": 0.467, "along c": 0.446}, "unscreened_plasma_energy_eV": 1.88, "states_at_the_fermi_level_per_eV_cm3": 2e+21}}, "band_at_the_fermi_surface": {"slope_over_the_undoped_band's": 0.97, "with_only_the_seven_nearest_put_down_to_the_array": 0.97, "with_the_array's_own_slowing": 0.97, "weight_kept_percent": 94, "on_the_dopant_percent": 3.2, "mostly_in_its_shell": "d", "on_the_replaced_atom_when_undoped_percent": 0.6}, "scattering_potential_for_electrons_eV_ang3": 54.0, "dopant's_own_levels": [{"shell": "d", "lies": "in the conduction band", "mean_eV": 3.29, "range_eV": [3.24, 3.32], "filled_percent": 7, "on_the_dopant_percent": 71}, {"shell": "d", "lies": "in the conduction band", "mean_eV": 3.33, "range_eV": [3.32, 3.39], "filled_percent": 2, "on_the_dopant_percent": 79}, {"shell": "d", "lies": "in the conduction band", "mean_eV": 4.49, "range_eV": [4.26, 4.84], "filled_percent": 0, "on_the_dopant_percent": 56}], "energies_looked_at_eV": [-1.1, 5.5], "notes": ["The dopant's effect on the Fermi level's depth is uncertain. Against the uniform background it's -0.03 eV by the sampled k-points, but -0.07 eV by the two cells' own k-meshes, of a depth of 1.12 eV."]}, "LAK, a meta-GGA made for gaps and bonding": {"k_mesh": "3×3×3, through Γ", "spin": "It was run without spin.", "outcome": "Each dopant gives 2 free electrons to the host's conduction band, or 1.2×10²¹ cm⁻³.", "undoped_gap_eV": 1.463, "gap_change_eV": -0.002, "conduction_edge": {"shift_eV": -0.014, "weight_kept_percent": 99, "on_the_dopant_percent": 0.5}, "valence_edge": {"shift_eV": -0.012, "weight_kept_percent": 92, "on_the_dopant_percent": 0.1, "split_between": [{"shift_eV": -0.307, "weight_percent": 18}, {"shift_eV": 0.059, "weight_percent": 73}]}, "free_electrons": {"with_the_dopant": {"fermi_level_above_the_conduction_edge_eV": 1.154, "fermi_level_above_the_valence_edge_eV": 2.615, "absorption_edge's_rise_eV": 1.285, "optical_mass_in_electron_masses": 0.48, "unscreened_plasma_energy_eV": 1.84}, "undoped_in_a_uniform_background": {"gap_change_eV": -0.009, "fermi_level_above_the_conduction_edge_eV": 1.185, "absorption_edge's_rise_eV": 1.309, "optical_mass_in_electron_masses": 0.469, "unscreened_plasma_energy_eV": 1.86}, "undoped_with_rigid_bands": {"fermi_level_above_the_conduction_edge_eV": 1.181, "absorption_edge's_rise_eV": 1.315, "optical_mass_in_electron_masses": 0.469, "optical_mass_by_axis": {"across c": 0.475, "along c": 0.458}, "unscreened_plasma_energy_eV": 1.86, "states_at_the_fermi_level_per_eV_cm3": 2e+21}}, "band_at_the_fermi_surface": {"slope_over_the_undoped_band's": 0.98, "with_only_the_seven_nearest_put_down_to_the_array": 0.98, "with_the_array's_own_slowing": 0.97, "weight_kept_percent": 96, "on_the_dopant_percent": 1.9, "mostly_in_its_shell": "d", "on_the_replaced_atom_when_undoped_percent": 0.6}, "scattering_potential_for_electrons_eV_ang3": 59.0, "dopant's_own_levels": [{"shell": "d", "lies": "in the conduction band", "mean_eV": 2.91, "range_eV": [2.87, 2.94], "filled_percent": 0, "on_the_dopant_percent": 70}, {"shell": "d", "lies": "in the conduction band", "mean_eV": 2.95, "range_eV": [2.94, 3.01], "filled_percent": 0, "on_the_dopant_percent": 79}, {"shell": "d", "lies": "in the conduction band", "mean_eV": 3.93, "range_eV": [3.68, 4.25], "filled_percent": 0, "on_the_dopant_percent": 54}], "energies_looked_at_eV": [-1.1, 5.0], "notes": ["The dopant's effect on the Fermi level's depth is uncertain, as another method's note shows."]}, "no_result": {"HSE06": "It wasn't run in this cell."}, "agreement": "The methods agree on the number of free carriers. At the undoped lattice the gap changes by no more than 0.01 eV in r²SCAN and LAK, and narrows in TASK. Against the rigid bands', the optical mass changes by no more than 8% in r²SCAN, TASK and LAK."}, "run_times": ["PBEsol relaxation of a doped cell in VASP, 6 runs (72 atoms): 463 to 1,464 s each on 16 vCPUs (AMD EPYC).", "r²SCAN relaxation of a doped cell in VASP, 12 runs (32 to 144 atoms): 346 to 29,950 s each on 32 vCPUs (AMD EPYC).", "PBEsol relaxation of a doped cell in VASP, 6 runs (32 atoms): 153 to 673 s each on 8 vCPUs (AMD EPYC, Intel Xeon).", "r²SCAN relaxation of a doped cell in VASP, 3 runs (32 atoms): 870 to 2,435 s each on 16 vCPUs (AMD EPYC).", "r²SCAN bands of the doped cell in VASP (144 atoms): 1,932 s on 32 vCPUs (AMD EPYC).", "r²SCAN bands of the undoped cell in VASP (144 atoms): 1,624 s on 32 vCPUs (AMD EPYC).", "r²SCAN bands of the undoped cell with carriers in a uniform background in VASP (144 atoms): 2,661 s on 32 vCPUs (AMD EPYC).", "TASK bands of the doped cell in VASP (144 atoms): 8,181 s on 32 vCPUs (AMD EPYC).", "TASK bands of the undoped cell in VASP (144 atoms): 3,917 s on 32 vCPUs (AMD EPYC).", "TASK bands of the undoped cell with carriers in a uniform background in VASP (144 atoms): 2,186 s on 32 vCPUs (Intel Xeon).", "LAK bands of the doped cell in VASP (144 atoms): 2,540 s on 32 vCPUs (Intel Xeon).", "LAK bands of the undoped cell in VASP (144 atoms): 1,735 s on 32 vCPUs (AMD EPYC).", "LAK bands of the undoped cell with carriers in a uniform background in VASP (144 atoms): 2,028 s on 32 vCPUs (AMD EPYC).", "r²SCAN stress of the doped cell in VASP (144 atoms): 9,507 s on 32 vCPUs (AMD EPYC).", "r²SCAN stress of the undoped cell in VASP (144 atoms): 1,878 s on 32 vCPUs (Intel Xeon)."]}